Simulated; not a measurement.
{"formula": "Sr2Ca(AsO4)2", "space_group": "R-3m", "property": "spin–orbit splittings at the band edges", "method": {"name": "r²SCAN with spin–orbit coupling", "program": "dft", "known_error": "In our tests on 11 semiconductors with no atom heavier than tellurium, r²SCAN's split-off energies were typically 5% under the measured ones (in Carrier and Wei, arXiv:cond-mat/0403409), while its gaps are usually too narrow, and its spin splittings have had only one test against measurement (Sakano et al., arXiv:1205.3005)."}, "notes": ["The bands, and so the gap, were made self-consistent with spin–orbit coupling, with no atom moved.", "The crystal has an inversion, which with time reversal keeps every level twofold, so no band's spins are split.", "Coordinates of k are in the reciprocal axes of the conventional cell.", "The remaining notes are on the crystal's structure and ground state.", "The gap in r²SCAN is typically 20 to 30% too narrow, by our tests."], "structure": {"cell": {"a": 5.554, "c": 19.77}, "sites": [["Sr", "6c", 0, 0, 0.2015], ["Ca", "3a", 0, 0, 0], ["As", "6c", 0, 0, 0.4035], ["O", "6c", 0, 0, 0.3193], ["O", "18h", 0.1669, 0.8331, 0.0982]], "relaxed_in": "r²SCAN", "starting_structure": "a calculated one, made by putting other elements into a structure from the Materials Project or the Crystallography Open Database and relaxing it with the learned potential PET-OMat"}, "values": {"r²SCAN_gap_without_the_coupling_eV": 5.04, "r²SCAN_gap_with_the_coupling_eV": 5.04, "valence_top_at": "zone-boundary point k = (0, 0, 1.5)", "conduction_bottom_at": "Γ", "valence_spin_splitting_meV": 0, "valence_spin_splitting_coefficient_α_eV_Å": 0, "conduction_spin_splitting_meV": 0, "conduction_spin_splitting_coefficient_α_eV_Å": 0}, "ground_state": {"method": "r²SCAN", "program": "dft", "energy_above_hull_meV_per_atom": 18, "magnetic_order": "none"}, "notes_on_the_results": {"notes": ["Without the coupling, neither edge is a threefold level that lies clear of the other bands, so no split-off energy is given."]}, "run_times": {"this_property": ["r²SCAN+SOC single point with band energies (13 atoms, 4×4×4 k-mesh, with a search for the band edges over many further k-points): 11 s on 16 vCPUs (AMD EPYC)."]}}